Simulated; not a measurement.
{"formula": "La2AlGe3", "space_group": "Pmm2", "property": "orbital make-up of the electronic states", "method": {"name": "r²SCAN, with Löwdin's projections of the states", "program": "our DFT code", "known_error": "In our tests on 61 crystals, our DFT code and VASP agreed within 0.05 eV on a centre and 1 point on a share nine times in ten, but another choice of orbitals often changes a share by 10 to 60% of itself, and typically moves a centre by 0.1 eV, or by 0.3 for an early metal's d and 0.7 for a metal's p."}, "notes": ["Our DFT code projects the states on free atoms' orbitals, made orthogonal by Löwdin's method, and our own script averages over energy, so counts and shares are approximate.", "A shell's centre is the mean energy of the middle 80% of its filled states, over all its element's atoms, and its marks are the means around their 10% and 90% points. Its count includes its share of the bonds, so a formally empty shell has one too.", "Energies are from the Fermi level, and states are counted down to −12 eV, or −17 for La 5d, Al 3p, Ge 4s and Ge 4p. A shell may have gaps between its marks, so its centre is a mean and needn't be a level. Weight in a distant band can pull a mark far out, and the centre too.", "Densities of states are of both spins, and are converged to about 5%, except beside narrow peaks and in dips. Those at the Fermi level are averaged over about 0.1 eV, so beside a steep edge they take in its tail.", "The rest of the states lies in shells that aren't named, such as most elements' outer s, or in no orbital, as between the atoms. Most metals' empty p shells aren't projected on, so their neighbours' counts and shares take in part of that weight.", "The d shell of La is wide enough to take in part of the neighbours' states, so its weight in the filled states and at the Fermi level can be too high.", "The f shell of La is empty in the free atom, so its count is mixed in from other states, and its weight in the filled states and at the Fermi level depends much on the projection."], "caution": "The crystal's structure or ground state is in some doubt; see the notes after the results.", "structure": {"cell": {"a": 4.362, "b": 4.355, "c": 7.544}, "sites": [["La", "1a", 0, 0, 0], ["La", "1b", 0, 0.5, 0.4853], ["Al", "1c", 0.5, 0, 0.661], ["Ge", "1c", 0.5, 0, 0.3325], ["Ge", "1d", 0.5, 0.5, 0.1604], ["Ge", "1d", 0.5, 0.5, 0.8203]], "relaxed_in": "r²SCAN", "starting_structure": "a calculated one from the Alexandria database"}, "values": {"filled_shells": {"La 5d": {"electrons_per_atom": 2.2, "centre_eV": -2.31, "lower_mark_eV": -7.8, "upper_mark_eV": -0.5}, "La 4f": {"electrons_per_atom": 0.2, "centre_eV": -1.56, "lower_mark_eV": -5.5, "upper_mark_eV": -0.1}, "Al 3p": {"electrons_per_atom": 2.0, "centre_eV": -3.43, "lower_mark_eV": -9.2, "upper_mark_eV": -0.9}, "Ge 4s": {"electrons_per_atom": 1.3, "centre_eV": -8.99, "lower_mark_eV": -11.1, "upper_mark_eV": -3.2}, "Ge 4p": {"electrons_per_atom": 2.8, "centre_eV": -3.29, "lower_mark_eV": -7.2, "upper_mark_eV": -1.2}}, "states_at_the_fermi_level_per_eV_per_atom": 0.55, "mean_states_per_eV_per_atom_in_ranges_from_the_fermi_level": {"−1.5 to 0 eV": 0.43, "−0.3 to 0 eV": 0.45, "0 to 0.3 eV": 0.57, "0 to 1.5 eV": 0.64}, "shares_at_the_fermi_level_percent": {"La 5d": 35, "Ge 4p": 30, "Ge 4s": 11, "La 4f": 10, "Al 3p": 7, "the rest": 7}, "states_at_the_fermi_level_per_eV_per_atom_of_its_element": {"La 5d": 0.57, "La 4f": 0.17, "Al 3p": 0.23, "Ge 4s": 0.12, "Ge 4p": 0.33}}, "ground_state": {"method": "r²SCAN", "program": "our DFT code", "energy_above_hull_meV_per_atom": 54, "magnetic_order": "none"}, "notes_on_the_results": {"notes": ["Within 1.5 eV of the Fermi level the density of states, per eV and atom and averaged over about 0.1 eV, is highest (1.00) at the upper end of that range. Within 1.5 eV of the Fermi level it is lowest (0.22) at −0.40 eV.", "The remaining notes are on the crystal's structure and ground state.", "Another structure of this formula, one built by analogy in space group Pnma, lies 48 meV per atom below the crystal."]}, "run_times": {"this_property": ["Our DFT code, r²SCAN single point with density of states (6 atoms, 320 k-points, 2,025-point k-mesh for the density of states): 26 s on 16 vCPUs (AMD EPYC)."]}}